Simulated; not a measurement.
{"formula": "Sc5Ni2Te", "space_group": "I4/mcm", "property": "Bader charges", "method": {"name": "r²SCAN, with Bader's analysis of the density", "program": "our DFT code", "known_error": "In our tests on over 100 crystals, our DFT code's and VASP's mean charges of an element differed by 0.01 e in the median, and by about 0.3 e at most, in perchlorates, where our DFT code's match a calculation with all the electrons."}, "notes": ["A Bader charge is not an oxidation state: in a salt it's usually smaller, and in an alloy it also counts how the atoms share the space.", "Our own script averages the atoms' charges, and gives any maximum of the density on a bond between two like atoms of a non-metal or metalloid to those atoms.", "Electrons between the atoms, as in an electride, count as an atom's unless the density has a maximum there.", "The values leave out spin–orbit coupling."], "values": {"mean_charges_e": {"Sc": 1.27, "Ni": -2.23, "Te": -1.88}, "mean_basin_volumes_Å3": {"Sc": 13.9, "Ni": 25.9, "Te": 37.8}}, "structure": {"cell": {"a": 6.891, "c": 13.412}, "sites": [["Sc", "4c", 0, 0, 0], ["Sc", "16l", 0.1549, 0.6549, 0.1359], ["Ni", "8h", 0.3646, 0.8646, 0], ["Te", "4a", 0, 0, 0.25]], "relaxed_in": "r²SCAN", "starting_structure": "a calculated one from the Alexandria database"}, "ground_state": {"method": "r²SCAN", "program": "our DFT code", "energy_above_hull_meV_per_atom": 11, "magnetic_order": "none"}, "run_times": {"this_property": ["Our DFT code, r²SCAN single point with Bader charges (16 atoms, 288 k-points): 52 s on 4 vCPUs (AMD EPYC)."]}}